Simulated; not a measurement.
{"material": "amorphous SiO₂/largely crystalline HfO₂ with an oxide layer of 75% Ta and 25% Dy", "family": "dipole layers between amorphous silica and largely crystalline hafnia", "design": {"dopant": "Dy", "codopant": "Ta", "share": 75}, "added_cations_1e14_per_cm2": {"Dy": 1.81, "Ta": 5.44}, "method": "Learned potentials made this structure. NEP89 quenched the two films, and PET-MAD relaxed them, and then, with every mass set to 25 u, melted the middle of the stack at 5000 K, held it at 3200 K for 4.5 ps, cooled it to 1400 K in 9 ps and then to 100 K, and relaxed it. r²SCAN in our DFT code at 500 eV (PAW, Γ point, dipole correction) then relaxed it for up to 12 steps, towards 0.12 eV/Å. Atoms tagged 0 stayed where the potentials put them, and those tagged 2 moved as one body. The undoped stacks' and crystalline oxides' values were calculated beforehand in our DFT code, with the same PAW files. A threshold shift is the vacuum step of a blank, which is the same stack with a layer of HfO₂, less this stack's. The learned potential is poor for open 4f shells, so it melted Y in place of Dy, and only the DFT relaxation tells the two apart. There Dy is trivalent, with its 4f electrons held in the core, so their levels are left out of the gap.", "check_against_measurements": "This method missed its check: for six elements, differences between mean shifts were 0.32 V off, where 0.25 was allowed and predicting no change gives 0.44. That supports a large change's direction, and not its size. The other quantities are unchecked. Measured with Dy alone, in other stacks: about −0.25 V from a 1 nm cap, of which an unknown share reached the interface (Van Elshocht et al., Journal of Vacuum Science and Technology B 27, 209, 2009).", "limits": "There is no silicon channel, gate metal or fixed charge, and the layer was put at the interface by hand. The potentials have no explicit long-range electrostatics. PET-MAD's energies favour large dipoles more than r²SCAN's do, so it probably exaggerates differences between layers. The slab's free faces can set its gap. The melt's height is fixed by an assumed volume for each oxide, which the added thickness mostly repeats.", "note": "This is one small glass. Its step scatters from glass to glass by 0.6 to 1.2 V, depending on the layer, so only the mean of many is a prediction. A state's shares are as our DFT code divides it among the atoms, and another division would give other shares.", "caution": "Some of these results are doubtful; see the notes after them.", "zero_of_the_shifts": "The blank only adds HfO₂ to HfO₂, which should shift nothing, yet its vacuum step lies 0.26 ± 0.05 V from that of the stack with no layer, for an unknown cause. So the zero of these shifts is unsure by about that much, and those from the blank were mostly more negative than the measured ones. This layer's mean shift is negative from the blank and positive from the stack with no layer, so the calculation doesn't show which way it moves a threshold.", "threshold_shift_of_all_cells_V": {"mean": -0.129, "standard_error": 0.079, "cells": 127, "mean_from_the_stack_with_no_layer": 0.136}, "r2SCAN": {"vacuum_step_hafnia_less_silica_eV": -1.004, "slab_gap_eV": 3.988, "highest_filled_state_shares": {"Si": 0.0, "O": 0.95, "Hf": 0.04, "Ta": 0.0, "Dy": 0.0}, "lowest_empty_state_shares": {"Si": 0.0, "O": 0.38, "Hf": 0.08, "Ta": 0.53, "Dy": 0.01}, "threshold_shift_V": -0.392, "largest_force_left_eV_per_angstrom": 0.083, "dopants": {"Dy": {"effective_coordination_number": 5.23, "oxygen_bond_angstrom": 2.28, "share_of_its_oxygens_on_Si": 0.27, "share_of_its_oxygens_on_Hf": 0.36}, "Ta": {"effective_coordination_number": 5.58, "oxygen_bond_angstrom": 1.967, "share_of_its_oxygens_on_Si": 0.07, "share_of_its_oxygens_on_Hf": 0.67}}, "Si_O_Si_bridges": 46, "oxygens_on_one_Si": 4, "O_O_bonds": 0}, "structure_from_the_learned_potentials": {"cell_angstrom": [10.5, 10.5, 30.0], "elements": "Si O O Si O O O O O O O O O O Si O O O O Si O Si O Si O O O Si O O Si O Si Si O O O O O Si O O Si Si Si Si Si O O O O O O Si Si O O O Si Si Si Si O O O O O O Si Si O O O O Hf O O Hf Hf O O Hf O O O O O Hf Hf O O Hf Hf O O Hf O O O O O Hf O O O Hf Hf Hf O O Hf O O O Hf O O O O O O O O Hf O Hf Hf Hf Hf O O O O O O O O Hf Hf Hf Hf O O O Ta O Ta O O O O O Dy O O Ta Ta O Ta O O O O O O O O Dy Ta O", "tags": "10011111001101001000000010101101100110010001010000011001001111001111100122122122222111111222112121112121222112121222112211221121211122121222111111111111111111111111111111", "positions_angstrom": [[5.48, 5.107, 10.131], [6.033, 1.217, 6.534], [3.886, 8.082, 8.85], [2.998, 3.31, 11.279], [1.365, 1.024, 12.312], [1.028, 6.476, 12.058], [10.101, 0.275, 10.251], [6.872, 4.454, 10.743], [4.447, 2.524, 8.26], [1.002, 2.716, 5.497], [3.18, 2.769, 12.81], [8.147, 2.522, 12.177], [8.086, 0.843, 8.219], [1.471, 7.913, 9.958], [3.244, 1.565, 8.79], [6.092, 9.52, 8.066], [1.564, 4.049, 11.352], [9.304, 9.105, 8.268], [6.905, 5.936, 6.262], [1.547, 9.244, 6.101], [5.449, 5.414, 8.513], [9.769, 4.477, 8.729], [0.288, 3.91, 7.629], [2.596, 6.413, 6.224], [6.842, 0.342, 12.566], [10.462, 9.365, 5.821], [7.819, 9.633, 10.453], [6.982, 0.121, 7.236], [4.593, 6.332, 13.16], [4.225, 4.227, 10.72], [2.14, 1.703, 6.112], [9.445, 4.732, 11.88], [4.788, 7.407, 11.995], [4.805, 9.402, 9.037], [7.857, 9.764, 6.168], [8.996, 3.396, 9.687], [0.766, 9.073, 12.107], [8.753, 5.523, 8.039], [1.642, 5.239, 5.626], [2.177, 1.724, 13.58], [5.622, 3.816, 6.361], [9.032, 7.354, 6.205], [8.516, 5.862, 6.475], [8.111, 1.187, 13.131], [4.952, 2.414, 6.71], [0.196, 0.054, 11.768], [9.152, 8.893, 6.633], [4.192, 6.049, 6.204], [2.104, 0.169, 5.56], [2.278, 7.878, 5.519], [9.487, 4.816, 5.614], [2.868, 2.04, 10.268], [9.485, 0.267, 12.865], [5.515, 5.344, 6.877], [2.284, 7.912, 8.601], [5.251, 9.818, 10.529], [2.138, 6.531, 7.779], [2.01, 1.713, 7.748], [8.829, 10.26, 9.314], [1.692, 7.865, 11.55], [0.416, 5.18, 11.289], [8.316, 3.779, 11.143], [3.814, 0.082, 8.628], [1.738, 9.137, 7.704], [0.143, 5.43, 9.722], [8.226, 1.275, 14.744], [5.308, 6.61, 10.697], [3.228, 8.453, 18.805], [6.547, 9.673, 11.49], [0.465, 4.179, 6.039], [3.65, 2.209, 5.762], [6.042, 8.394, 12.371], [7.26, 10.094, 24.437], [2.012, 3.083, 24.454], [7.444, 8.262, 20.379], [2.012, 10.088, 24.442], [4.455, 6.58, 24.503], [10.03, 10.353, 19.007], [5.884, 3.083, 22.963], [9.699, 3.087, 24.5], [7.259, 3.09, 24.43], [0.639, 10.088, 22.97], [9.701, 6.59, 24.494], [10.188, 8.421, 15.637], [9.429, 0.126, 17.04], [8.7, 1.601, 18.817], [0.786, 10.102, 20.778], [1.9, 8.442, 20.319], [5.04, 4.667, 19.925], [2.011, 6.59, 24.453], [4.455, 3.078, 24.498], [0.641, 3.089, 22.979], [2.0, 4.873, 20.326], [0.853, 3.083, 20.851], [10.024, 4.838, 22.685], [7.304, 1.397, 20.326], [2.048, 8.336, 22.49], [3.434, 3.276, 20.424], [6.055, 10.124, 20.846], [1.012, 2.15, 14.659], [7.296, 8.337, 22.485], [6.578, 7.86, 17.028], [10.022, 8.339, 22.679], [1.048, 6.633, 20.823], [2.051, 4.84, 22.497], [8.554, 8.338, 24.067], [3.304, 1.33, 24.076], [2.425, 1.507, 20.277], [4.489, 9.627, 16.971], [7.298, 4.846, 22.481], [5.132, 3.416, 16.531], [4.454, 10.08, 24.501], [6.991, 4.902, 18.876], [9.701, 10.088, 24.493], [8.551, 1.338, 24.064], [7.294, 1.339, 22.479], [6.325, 0.824, 18.587], [8.522, 9.993, 20.257], [10.023, 1.341, 22.68], [4.768, 1.331, 22.679], [3.585, 5.979, 20.17], [6.238, 6.348, 20.848], [4.773, 4.834, 22.688], [3.303, 8.33, 24.076], [6.118, 3.066, 20.81], [4.717, 9.975, 19.163], [8.551, 4.838, 24.068], [7.476, 0.937, 16.808], [5.885, 10.084, 22.968], [0.423, 8.569, 18.736], [3.332, 10.196, 20.64], [3.493, 1.024, 18.45], [2.047, 1.343, 22.491], [4.771, 8.332, 22.685], [7.186, 3.169, 16.79], [7.261, 6.589, 24.447], [3.121, 0.713, 14.45], [0.642, 6.589, 22.976], [5.89, 6.584, 22.973], [3.306, 4.831, 24.081], [8.065, 5.125, 20.589], [1.636, 6.979, 17.197], [3.285, 8.054, 11.825], [1.979, 10.0, 16.489], [10.209, 7.44, 17.148], [5.402, 1.393, 16.108], [2.949, 8.294, 16.768], [0.818, 1.437, 18.922], [8.809, 6.911, 20.693], [7.269, 6.013, 16.4], [9.418, 4.91, 19.005], [9.721, 3.217, 17.189], [1.188, 3.928, 16.337], [3.148, 2.678, 16.398], [6.041, 8.338, 18.882], [3.558, 0.805, 16.365], [3.889, 6.119, 14.883], [8.772, 3.118, 20.656], [10.109, 3.051, 19.176], [9.873, 5.661, 16.53], [5.105, 4.671, 15.102], [2.355, 5.163, 14.993], [2.952, 7.887, 14.922], [7.076, 9.562, 16.255], [8.474, 7.766, 18.004], [4.616, 7.034, 16.541], [1.309, 4.098, 18.567], [10.417, 0.084, 15.2], [8.239, 4.715, 17.332], [4.549, 4.336, 18.095]]}, "structure_after_r2SCAN": {"cell_angstrom": [10.5, 10.5, 30.0], "elements": "Si O O Si O O O O O O O O O O Si O O O O Si O Si O Si O O O Si O O Si O Si Si O O O O O Si O O Si Si Si Si Si O O O O O O Si Si O O O Si Si Si Si O O O O O O Si Si O O O O Hf O O Hf Hf O O Hf O O O O O Hf Hf O O Hf Hf O O Hf O O O O O Hf O O O Hf Hf Hf O O Hf O O O Hf O O O O O O O O Hf O Hf Hf Hf Hf O O O O O O O O Hf Hf Hf Hf O O O Ta O Ta O O O O O Dy O O Ta Ta O Ta O O O O O O O O Dy Ta O", "tags": "10011111001101001000000010101101100110010001010000011001001111001111100122122122222111111222112121112121222112121222112211221121211122121222111111111111111111111111111111", "positions_angstrom": [[5.492, 5.14, 10.131], [6.033, 1.217, 6.534], [3.886, 8.082, 8.85], [3.007, 3.342, 11.262], [1.271, 1.134, 12.152], [1.005, 6.532, 12.049], [10.077, 0.293, 10.189], [6.894, 4.512, 10.733], [4.447, 2.524, 8.26], [1.002, 2.716, 5.497], [3.143, 2.767, 12.783], [8.134, 2.546, 12.135], [8.086, 0.843, 8.219], [1.463, 7.937, 9.952], [3.244, 1.565, 8.79], [6.092, 9.52, 8.066], [1.597, 4.122, 11.32], [9.304, 9.105, 8.268], [6.905, 5.936, 6.262], [1.547, 9.244, 6.101], [5.449, 5.414, 8.513], [9.769, 4.477, 8.729], [0.288, 3.91, 7.629], [2.596, 6.413, 6.224], [6.792, 0.383, 12.493], [10.462, 9.365, 5.821], [7.81, 9.612, 10.441], [6.982, 0.121, 7.236], [4.57, 6.308, 13.057], [4.249, 4.25, 10.726], [2.14, 1.703, 6.112], [9.466, 4.744, 11.878], [4.777, 7.433, 11.955], [4.805, 9.402, 9.037], [7.857, 9.764, 6.168], [8.999, 3.401, 9.684], [0.776, 9.139, 12.092], [8.753, 5.523, 8.039], [1.642, 5.239, 5.626], [2.074, 1.726, 13.465], [5.622, 3.816, 6.361], [9.032, 7.354, 6.205], [8.516, 5.862, 6.475], [8.073, 1.202, 13.054], [4.952, 2.414, 6.71], [0.155, 0.085, 11.697], [9.152, 8.893, 6.633], [4.192, 6.049, 6.204], [2.104, 0.169, 5.56], [2.278, 7.878, 5.519], [9.487, 4.816, 5.614], [2.875, 2.071, 10.254], [9.429, 0.258, 12.781], [5.515, 5.344, 6.877], [2.284, 7.912, 8.601], [5.238, 9.817, 10.525], [2.138, 6.531, 7.779], [2.01, 1.713, 7.748], [8.805, 10.253, 9.298], [1.688, 7.912, 11.544], [0.423, 5.224, 11.279], [8.324, 3.816, 11.133], [3.814, 0.082, 8.628], [1.738, 9.137, 7.704], [0.131, 5.449, 9.712], [8.158, 1.266, 14.655], [5.315, 6.659, 10.65], [3.083, 8.333, 18.587], [6.536, 9.668, 11.472], [0.465, 4.179, 6.039], [3.65, 2.209, 5.762], [6.041, 8.398, 12.366], [7.063, 9.976, 24.198], [1.815, 2.965, 24.215], [7.254, 8.134, 20.164], [1.815, 9.969, 24.203], [4.258, 6.462, 24.264], [9.868, 10.21, 18.808], [5.687, 2.965, 22.724], [9.502, 2.969, 24.261], [7.062, 2.972, 24.191], [0.442, 9.97, 22.731], [9.504, 6.472, 24.255], [10.101, 8.297, 15.376], [9.301, -0.034, 16.835], [8.538, 1.455, 18.576], [0.601, 9.962, 20.547], [1.735, 8.307, 20.086], [4.845, 4.57, 19.684], [1.815, 6.472, 24.214], [4.258, 2.96, 24.259], [0.444, 2.971, 22.74], [1.802, 4.759, 20.096], [0.659, 2.966, 20.613], [9.828, 4.72, 22.446], [7.128, 1.285, 20.09], [1.851, 8.217, 22.252], [3.248, 3.166, 20.189], [5.866, 10.006, 20.613], [0.885, 2.128, 14.52], [7.099, 8.219, 22.246], [6.455, 7.76, 16.783], [9.826, 8.221, 22.44], [0.851, 6.517, 20.583], [1.854, 4.722, 22.258], [8.357, 8.22, 23.828], [3.107, 1.212, 23.837], [2.246, 1.395, 20.049], [4.341, 9.506, 16.746], [7.101, 4.727, 22.242], [4.979, 3.299, 16.305], [4.258, 9.962, 24.262], [6.821, 4.842, 18.627], [9.504, 9.97, 24.254], [8.354, 1.22, 23.826], [7.098, 1.22, 22.24], [6.145, 0.727, 18.37], [8.331, 9.866, 20.018], [9.826, 1.223, 22.442], [4.571, 1.213, 22.44], [3.379, 5.868, 19.921], [6.039, 6.234, 20.608], [4.576, 4.716, 22.449], [3.107, 8.212, 23.837], [5.946, 2.973, 20.559], [4.555, 9.857, 18.943], [8.354, 4.72, 23.829], [7.365, 0.839, 16.62], [5.688, 9.966, 22.729], [0.278, 8.44, 18.492], [3.148, 10.085, 20.411], [3.334, 0.914, 18.228], [1.851, 1.225, 22.252], [4.575, 8.214, 22.446], [7.02, 3.073, 16.598], [7.064, 6.471, 24.208], [2.929, 0.601, 14.268], [0.445, 6.47, 22.737], [5.693, 6.466, 22.734], [3.11, 4.713, 23.842], [7.875, 4.993, 20.35], [1.505, 6.839, 16.981], [3.285, 8.101, 11.789], [1.833, 9.895, 16.3], [10.085, 7.321, 16.891], [5.262, 1.275, 15.887], [2.802, 8.188, 16.563], [0.644, 1.306, 18.7], [8.612, 6.78, 20.459], [7.109, 5.902, 16.128], [9.256, 4.794, 18.784], [9.544, 3.105, 16.965], [1.023, 3.853, 16.121], [3.001, 2.571, 16.188], [5.9, 8.232, 18.63], [3.431, 0.704, 16.175], [3.751, 6.006, 14.717], [8.586, 2.982, 20.406], [9.926, 2.921, 18.929], [9.734, 5.541, 16.292], [4.952, 4.536, 14.871], [2.206, 5.063, 14.758], [2.796, 7.771, 14.717], [6.943, 9.474, 16.047], [8.343, 7.63, 17.725], [4.463, 6.918, 16.352], [1.136, 3.968, 18.337], [10.38, -0.03, 15.059], [8.071, 4.629, 17.102], [4.392, 4.256, 17.845]]}, "notes_on_the_results": {"known_limit": "Where our DFT code holds a lanthanide's 4f shell in the core, it uses pslibrary's PAW files with an added f projector. That projector was set by agreement with VASP, so a repeat in VASP isn't wholly independent. "}, "run_times": ["melt and quench of 2 cells with the learned potential PET-MAD, 64 runs (170 atoms): 2,599 to 6,915 s each on 4 vCPUs (AMD EPYC, Intel Xeon).", "r²SCAN relaxation in our DFT code, 128 runs (170 atoms): 125 to 1,267 s each on 16 vCPUs (AMD EPYC, Intel Xeon).", "HSE06 single point in our DFT code, 4 runs (170 atoms): 543 to 1,200 s each on 16 vCPUs (AMD EPYC, Intel Xeon)."]}